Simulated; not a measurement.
{"formula": "Mg5Ga", "space_group": "Amm2", "property": "Bader charges", "method": {"name": "r²SCAN, with Bader's analysis of the density", "program": "our DFT code", "known_error": "In our tests on over 100 crystals, our DFT code's and VASP's mean charges of an element differed by 0.01 e in the median, and by about 0.3 e at most, in perchlorates, where our DFT code's match a calculation with all the electrons."}, "notes": ["A Bader charge is not an oxidation state: in a salt it's usually smaller, and in an alloy it also counts how the atoms share the space.", "Our own script averages the atoms' charges, and gives any maximum of the density on a bond between two like atoms of a non-metal or metalloid to those atoms.", "Electrons between the atoms, as in an electride, count as an atom's unless the density has a maximum there."], "caution": "Some of these results are doubtful; see the notes after them.", "values": {"mean_charges_e": {"Mg": null, "Ga": -2.35}, "mean_basin_volumes_Å3": {"Mg": 15.0, "Ga": 40.8}, "electrons_outside_the_atoms_per_formula_unit": null}, "structure": {"cell": {"a": 5.022, "b": 3.177, "c": 15.904}, "sites": [["Mg", "2a", 0, 0, 0], ["Mg", "2a", 0, 0, 0.3283], ["Mg", "2a", 0, 0, 0.6611], ["Mg", "2b", 0.5, 0, 0.2098], ["Mg", "2b", 0.5, 0, 0.8888], ["Ga", "2b", 0.5, 0, 0.5505]], "relaxed_in": "r²SCAN", "starting_structure": "a calculated one from the Alexandria database"}, "ground_state": {"method": "r²SCAN", "program": "our DFT code", "energy_above_hull_meV_per_atom": 53, "magnetic_order": "none"}, "notes_on_the_results": {"notes": ["The density has maxima away from the nuclei, whose 1.17 electrons per formula unit belong to no atom.", "Some are so faint that a small change of the density could remove them. Mg has +0.70 e with them and about +0.47 without, so its charge is not settled.", "The basins leave out 9% of the cell, where the density is under 0.001 electrons per bohr³ or belongs to no atom."]}, "run_times": {"this_property": ["Our DFT code, r²SCAN single point with Bader charges (6 atoms, 864 k-points): 31 s on 4 vCPUs (AMD EPYC)."]}}